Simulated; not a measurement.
{"formula": "SrZrPt2", "space_group": "P4/mmm", "property": "optical response and colour of a metal", "method": {"name": "r²SCAN", "program": "dft", "known_error": "In our tests on 21 metals, its reflectance near 633 nm missed the measured one by 4 percentage points in the median, but by 19 to 28 in copper, TiN and AuAl₂, and in an earlier test by 38 in VN."}, "notes": ["The spectrum is that of independent particles, without local fields or spin–orbit coupling. The free electrons' damping isn't calculated, but taken as 0.1 eV. The transitions between bands are smeared by 0.1 eV, and their lifetimes, which would smooth peaks and dips, are left out.", "A reflectance is a flat surface's at normal incidence, and the colour is that of its mirror reflection in daylight. They and ε are means over polarisations. The film is free-standing and has that mean ε, and the sunlight is AM1.5G. The sphere is far smaller than the wavelength, and a value for a range is a mean over photon energy.", "The lowest plasmon is taken as the first energy at which ε₁ rises through zero with an ε₂ under 2, or under 5 if that zero is sharp. The strongest peak of energy loss can lie far higher. Over 8 eV ε₁ often grazes zero, so the plasmon can be many eV wide, and another zero could have counted. Its energy hasn't been tested against measurement."], "values": {"unscreened_plasma_energy_of_free_electrons_eV": 4.6, "least_unscreened_plasma_energy_over_polarisations_eV": 3.66, "polarisation_of_plasmon_and_onset": "across c", "lowest_plasmon_eV": 11.54, "interband_onset_eV": null, "reflectance_percent": {"450 nm": 45, "550 nm": 49, "633 nm": 51, "650 nm": 51}, "permittivity_at_633_nm": {"ε1": 1.4, "ε2": 13}, "interband_ε2": {"0.5 eV": 25, "0.75 eV": 38, "1 eV": 45, "1.25 eV": 19, "1.5 eV": 14, "2 eV": 13, "3 eV": 8.5, "5 eV": 11}, "colour_CIELAB": {"L*": 76, "a*": 0, "b*": 5, "C*": 5}, "sunlight_absorbed_by_an_opaque_piece_percent": 44, "daylight_through_a_10_nm_film_percent": 33, "width_of_hyperbolic_range_eV": 0.0, "absorption_of_a_small_sphere_in_water_um2_per_um3": {"400 to 700 nm": 21, "700 to 1350 nm": 5.9}, "mean_interband_ε2_from_800_to_2500_nm": 29}, "structure": {"cell": {"a": 3.422, "c": 7.439}, "sites": [["Sr", "1a", 0, 0, 0], ["Zr", "1b", 0, 0, 0.5], ["Pt", "2h", 0.5, 0.5, 0.3061]], "relaxed_in": "r²SCAN", "starting_structure": "a calculated one from the Alexandria database"}, "ground_state": {"method": "r²SCAN", "program": "dft", "energy_above_hull_meV_per_atom": 67, "magnetic_order": "none"}, "notes_on_the_results": {"notes": ["The free electrons' plasma energy is 4.60 eV (5.0 across c and 3.7 along c). The plasmon is given for light polarised across c, where the crystal conducts best. That polarisation's ε₁ first rises through zero at 0.73 eV, but with an ε₂ of 53 that is too damped to count as a plasmon. The lowest zero that is sharp, or has little loss, is the plasmon at 11.54 eV.", "Up to 8 eV, the mean ε₂ of the transitions between bands has local peaks of 50 at 0.9 eV and 11 at 5.1 eV. For light polarised across c, the ε₂ of the transitions between bands is already over 1 at 0.3 eV, the lowest energy that is looked at, so no onset is given. A clear window, in which it stays under 1 just above the plasmon, is looked for only where the plasmon lies under 5 eV.", "At 633 nm, by axis, ε is −4.6 + 12i across c and 13 + 14i along c. Depending on the polarisation, it reflects 55% across c and 43% along c, a contrast of 11 points by the unrounded values.", "Between 0.5 and 5 eV, a small sphere of it in water absorbs with its most prominent peak at 2.88 eV, where its cross-section for each volume is 32 μm² per μm³ and ε is −0.50 + 7.2i for the polarisation that absorbs most. By 5 eV that cross-section has risen further, to 44. The sphere's plasmon needs ε₁ near −3.5 and a small ε₂.", "From 1.10 eV to 2.62 eV, ε₁ is negative for one polarisation and positive for another, and that is the widest of several such stretches. But to count as hyperbolic it has to be larger in size than ε₂ in both, and no such range is 0.05 eV wide. Within that stretch it comes nearest at 1.42 eV, where ε is −17 + 19i across c and 8.2 + 9.0i along c."]}, "run_times": {"this_property": ["r²SCAN single point with independent-particle optics (4 atoms, 648 k-points, 324-point k-mesh for the optics, 76 bands, k·p interpolation between the k-points): 56 s on 4 vCPUs (Intel Xeon)."]}}